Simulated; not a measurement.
{"formula": "Ba6NiAu2", "space_group": "Pnnm", "property": "electric field gradients and quadrupole couplings", "method": {"name": "r²SCAN", "program": "our DFT code", "known_error": "These runs use's own PAW data, which differ from the ground state's."}, "notes": ["The gradients are for atoms at rest. Vzz is the tensor's principal value of largest size. A coupling is the size of eQVzz/h, for the isotope's tabulated quadrupole moment Q (Stone, IAEA, INDC(NDS)-0833, 2021). A site's number counts its element's sites in the structure's order.", "Spin–orbit coupling is left out, which can move the gradients at and beside Au. In our tests it moved some heavy elements' by next to nothing, and Bi's in Bi₂Se₃ by over half."], "caution": "Some of these results are doubtful; see the notes after them.", "values": {"sites": {"Ba1": {"Vzz_1e21_V_per_m2": 0.96, "asymmetry": 0.22, "isotope": "137Ba", "quadrupole_coupling_size_MHz": 5.49, "highest_NQR_line_MHz": 2.77}, "Ba2": {"Vzz_1e21_V_per_m2": 5.9, "asymmetry": 0.97, "isotope": "137Ba", "quadrupole_coupling_size_MHz": 33.6, "highest_NQR_line_MHz": 19.3}, "Ni": {"Vzz_1e21_V_per_m2": -0.49, "asymmetry": 0.24, "isotope": "61Ni", "quadrupole_coupling_size_MHz": 1.93, "highest_NQR_line_MHz": 0.976}, "Au": {"Vzz_1e21_V_per_m2": 3.82, "asymmetry": 0.96, "Vzz_axis": "at 63° to its shortest bond (to Ba)", "isotope": "197Au", "quadrupole_coupling_size_MHz": 50.5, "highest_NQR_line_MHz": 28.9}}}, "structure": {"cell": {"a": 7.617, "b": 8.075, "c": 13.758}, "sites": [["Ba", "4g", 0.2219, 0.3226, 0], ["Ba", "8h", 0.234, 0.8399, 0.1599], ["Ni", "2a", 0, 0, 0], ["Au", "4f", 0, 0.5, 0.1767]], "relaxed_in": "r²SCAN", "starting_structure": "a calculated one from the Alexandria database"}, "ground_state": {"method": "r²SCAN", "program": "our DFT code", "energy_above_hull_meV_per_atom": 35, "magnetic_order": "none", "kind_of_order_is_decided_in_this_method": false}, "notes_on_the_results": {"notes": ["At Au, a coarser mesh of k-points changes the gradient by 6%.", "By Löwdin's projections in our DFT code, Au's d orbitals hold 9.70 electrons, and dxy + dx²−y² − (dxz + dyz)/2 − dz² is 0.00, with z along the axis of Vzz. These counts move charge from anions to cations, so they compare only between sites with like neighbours, and to about 0.03 electron. A positive imbalance makes Vzz more positive, but uneven p orbitals, which aren't counted, often outweigh it.", "The gradient at Au is less sure than the known error says. Those of linear gold(I) were 11 to 38% too small, and those of square-planar gold(III) up to 1.9 mm/s off, most of all where the measured one is near zero.", "The gradient at Ni is less sure than the known error says. In our repeats of gradients over 0.3 × 10²¹ V/m² that passed our other checks, our DFT code's and VASP's sizes differed by over a quarter at 17 of 48 sites of Ni, against 4% of the sites of most other elements.", "At Ba1, Ba2 and Ni, a coarser mesh of k-points may change the gradient by up to a quarter, or by 0.04 × 10²¹ V/m² where it is small.", "Where the asymmetry is near 1, Vzz's sign and axis say little."]}, "run_times": {"this_property": ["Our DFT code, r²SCAN single point with electric field gradients (18 atoms, 224 k-points): 4.1 min on 4 vCPUs (Intel Xeon).", "Our DFT code, r²SCAN single point with electric field gradients on a coarser k-mesh as a check (18 atoms, 120 k-points): 3.4 min on 4 vCPUs (Intel Xeon).", "Our DFT code, r²SCAN single point (18 atoms, 120 k-points): 41 s on 16 vCPUs (AMD EPYC).", "Together these used 41 vCPU-minutes."]}}